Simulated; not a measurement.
{"formula": "CdS", "space_group": "P6_3mc", "property": "the optical frequencies, with the atoms that move in each", "method": {"name": "lattice dynamics at Γ, starting from the crystal as relaxed in HSE06", "program": "our DFT code", "run_in": "HSE06", "as_run": ["Our DFT code calculated the vibrations at Γ by perturbation theory in HSE06, for the relaxed crystal."], "in_general": "The harmonic frequencies at the zone centre of the primitive cell are calculated in the ground state's own method and magnetic order, for a metal or an insulator. They leave out the longitudinal shift, anharmonicity and the rest of the zone, so they can't show that a crystal is stable. Against 15 or more crystals' measurements, r²SCAN's and HSE06's highest frequency was typically 2 or 3% off, more if soft. Our DFT code gives the force constants, or VASP the forces on displaced atoms, from which our own scripts take them. The scripts impose the crystal's symmetry and the acoustic sum rule, and find the modes."}, "notes": ["Our DFT code calculated the vibrations at Γ by perturbation theory in HSE06, for the relaxed crystal."], "values": {"lowest_optical_vibration_at_Γ_in_cm⁻¹": 46, "highest_vibration_at_Γ_without_the_longitudinal_shift_in_cm⁻¹": 296}, "structure": {"cell": {"a": 4.171, "c": 6.774}, "sites": [["Cd", "2b", "1/3", "2/3", 0], ["S", "2b", "1/3", "2/3", 0.3771]], "relaxed_in": "HSE06", "starting_structure": "a measured one from the Crystallography Open Database"}, "notes_on_the_results": {"notes": ["Optical vibrations at Γ in cm⁻¹, each with the element that has the largest share of its kinetic energy: 46 (×2, 84% Cd), 135 (98% Cd), 222 (78% S), 230 (×2, 78% S), 243 (×2, 84% S), 296 (98% S). In a polar crystal these are the transverse frequencies.", "Each element's frequency in cm⁻¹, if one of its atoms moved in every primitive cell, all in step, with the other atoms held, as a root mean square over sites and directions: Cd 113 and S 226. The root mean square of all the frequencies at Γ, with the three acoustic ones as zero, is 179 cm⁻¹."]}, "run_times": {"this_calculation": ["Our DFT code, HSE06 DFPT Γ-point phonons with their ground state (4 atoms, 196 k-points): 1.9 min on 32 vCPUs (AMD EPYC)."]}}